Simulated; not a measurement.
{"formula": "Hf3MoMn8", "space_group": "P1", "property": "magnetic moments under pressure", "method": {"name": "r²SCAN, from cells of slightly less and more volume with the shape and atoms relaxed, at 0 K", "program": "dft", "known_error": "In our tests of r²SCAN on three strongly magnetic metals, the net moment's fall with pressure was within 12% of the measured one in two of them, but three times too small in YFe₂, and in 29 crystals whose d ln m/d ln V was 1 or more, another meta-GGA found no magnetic order in half, and typically differed by a factor of two in the rest."}, "notes": ["r²SCAN can give V, Cr or Mn moments that are too large, or that the real metal lacks, and may then make it far too soft. In one test, on ten metals in which a third or more of the atoms were of those elements and had at least 1 μB, three bulk moduli were 24 to 43% below the measured ones, and the rest within 18%.", "The values leave out spin–orbit coupling.", "The remaining notes are on the crystal's structure and ground state.", "A non-collinear magnetic order, of which none was calculated, may be lower.", "r²SCAN can give a metal moments that are too large, or that the real one lacks, and can choose the wrong order.", "r²SCAN's large moments on Mn made several metals' volumes over 5% too large in our tests."], "caution": "The crystal's structure or ground state is in some doubt; see the notes after the results.", "structure": {"cell": {"a": 5.045, "b": 5.066, "c": 8.68, "alpha": 74.27, "beta": 73.58, "gamma": 60.45}, "sites": [["Hf", "1a", 0, 0, 0], ["Hf", "1a", 0.1512, 0.1311, 0.622], ["Hf", "1a", 0.53, 0.51, 0.4822], ["Mo", "1a", 0.6211, 0.6257, 0.1185], ["Mn", "1a", 0.0721, 0.5702, 0.8084], ["Mn", "1a", 0.0748, 0.5702, 0.3043], ["Mn", "1a", 0.0762, 0.0698, 0.3028], ["Mn", "1a", 0.3101, 0.3218, 0.0564], ["Mn", "1a", 0.5743, 0.0697, 0.3051], ["Mn", "1a", 0.5751, 0.0686, 0.8098], ["Mn", "1a", 0.5757, 0.5711, 0.8102], ["Mn", "1a", 0.8388, 0.8173, 0.5571]], "relaxed_in": "r²SCAN", "starting_structure": "a calculated one from the Alexandria database"}, "values": {"log_moment_slope_with_log_volume": 1.71, "hydrostatic_bulk_modulus_GPa": 91.0}, "ground_state": {"method": "r²SCAN", "program": "dft", "energy_above_hull_meV_per_atom": 67, "magnetic_order": "ferrimagnetic", "kind_of_order_is_decided_in_this_method": false}, "notes_on_the_results": {"notes": ["With 2% less and more volume (steps of 0.02 in ln V), and the shape and atoms relaxed, in the same magnetic order, the pressure changes by +1.82 and −1.82 GPa, which is a bulk modulus of 91.0 GPa. Each 1% of volume changes a by 0.34%, b by 0.35% and c by 0.31%, and the angles too.", "The integral of the spin density's size, which is 2.25 μB per atom, changes by −3.63% when squeezed and by +3.21% when stretched, so d ln m/d ln V is 1.71. The net moment changes by +0.070 and −0.020 μB per formula unit.", "The remaining notes are on the crystal's structure and ground state.", "The crystal's relaxation began in space group R3m with 12 atoms in the primitive cell, and didn't keep that symmetry.", "The magnetic order is undecided, since the lowest states are too close to rank with confidence."]}, "run_times": {"this_property": ["r²SCAN relaxation in a fixed cell, 11 runs (12 atoms, 500 k-points, spin-polarised): from 3.8 min (3 steps) to 8.3 min (5 steps) on 16 vCPUs (Intel Xeon), summing to 61 min."]}}